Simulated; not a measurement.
{"formula": "BiB3O6", "space_group": "Pca2_1", "property": "point defect", "of": {"defect": "Co on Bi's site"}, "method": {"name": "r²SCAN supercell at one k-point, searched from several starting structures in PBEsol, corrected for its size, and set against HSE06's band edges", "program": "VASP 6.6.1, with our DFT code for the band edges and the permittivity, and pydefect 0.10.1 for the correction", "known_error": "Twenty-nine levels of Ti to Cu, nearly all in tetrahedral semiconductors, were 0.2 eV from measured ones on average, but both in gaps of over 3.5 eV were 0.8 too high; formation energies were 0.5 eV off for Schottky and Frenkel pairs, nearly all in halides, and a like calculation of neutral oxygen vacancies was 0.8 eV off."}, "notes": ["Charges from +4 to −2 were calculated, in a supercell of 160 atoms whose images lie 8.9 Å apart. There, at one mean-value k-point, away from Γ, VASP relaxed 41 defect structures with PBEsol, and then, with r²SCAN, the best at each charge that the defect held. A relaxation stops, often at its first step in the second functional, once it is predicted to gain under 4 meV more in the first or 8 meV in the second, and that gain is counted. One that runs out of steps may have up to 50 meV left. The size correction (after Kumagai and Oba) uses a static permittivity of 16 to 27 by axis.", "The band edges are HSE06's, by our DFT code, 5.4 eV apart. Aligned by the mean electrostatic potential, HSE06's valence-band top lies 0.68 eV below r²SCAN's, and its conduction-band bottom 0.25 eV above r²SCAN's, whose gap is 4.45 eV with the supercell's settings. These values leave out spin–orbit coupling, which narrows the ground state's gap by 1.05 eV. Unless it is said below, a deep level stays put while those edges move, so its depth changes by that edge's shift.", "An electron that might trap itself beside it wasn't sought. Only the nearest neighbours are listed, so longer bonds may be left out.", "The remaining notes are on the crystal's structure and ground state.", "With spin–orbit coupling a gap in r²SCAN is usually too narrow, so it needn't be nearer the real one than the gap without."], "caution": "Some of these results are doubtful; see the notes after them.", "values": {"stable_charges": null, "transition_levels": null, "formation_energy_with_fermi_level_at_valence_band_top_eV": null, "formation_energy_with_fermi_level_in_mid_gap_eV": null}, "structure": {"cell": {"a": 18.464, "b": 4.461, "c": 4.288}, "sites": [["Bi", "4a", 0.1622, 0.1548, 0], ["B", "4a", 0.0016, 0.8245, 0.0808], ["B", "4a", 0.0723, 0.6717, 0.5529], ["B", "4a", 0.2128, 0.634, 0.5298], ["O", "4a", 0.0181, 0.8722, 0.7263], ["O", "4a", 0.0602, 0.3617, 0.628], ["O", "4a", 0.0679, 0.7365, 0.2231], ["O", "4a", 0.1458, 0.7572, 0.6621], ["O", "4a", 0.2116, 0.3093, 0.5374], ["O", "4a", 0.2244, 0.7466, 0.2114]], "relaxed_in": "r²SCAN", "starting_structure": "a calculated one from the Materials Project"}, "ground_state": {"method": "r²SCAN", "program": "our DFT code", "energy_above_hull_meV_per_atom": 0, "magnetic_order": "none"}, "notes_on_the_results": {"notes": ["The defect's levels aren't settled, since at a charge of −2 a run didn't finish or didn't settle.", "The study goes on without counting those runs of the defect, so none of the numbers below is settled. As the Fermi level rises through the gap, the defect's charge goes from +2 to 0, then −1, then −2. (+2/0) lies 0.83 eV above the valence-band top and 4.54 eV below the conduction-band bottom. It takes more than one electron at once (negative U), and there the charge +1 lies 0.16 eV higher. (0/−1) lies 1.70 eV above the valence-band top and 3.67 eV below the conduction-band bottom. (−1/−2) lies 4.90 eV above the valence-band top and 0.48 eV below the conduction-band bottom.", "At a charge of 0, with two unpaired electrons and 91% of the atoms' spin on one Co, it has 5 O at 1.83 to 2.11 Å, where Bi had 7 O at 2.29 to 2.73 Å (of which 3 O are now 2.97 to 3.32 Å away), and lies 1.0 Å off the site. At a charge of −1, with three unpaired electrons and 91% of the atoms' spin on one Co, it has 5 O at 2.00 to 2.26 Å, where Bi had 7 O at 2.29 to 2.73 Å (of which 3 O are now 2.81 to 3.11 Å away), and lies 0.8 Å off the site. At a charge of +2, with two unpaired electrons and 91% of the atoms' spin on one Co, it has 5 O at 1.74 to 2.62 Å, where Bi had 7 O at 2.29 to 2.73 Å (of which 2 O are now 2.77 to 2.97 Å away), and lies 0.7 Å off the site, and one O atom has moved 1.4 Å towards the defect's site, and two O have formed a bond of 1.44 Å. At a charge of −2, with two unpaired electrons and 90% of the atoms' spin on one Co, it has 5 O at 2.00 to 2.27 Å, where Bi had 7 O at 2.29 to 2.73 Å (of which 3 O are now 2.92 to 3.33 Å away), and lies 0.9 Å off the site.", "Formation energy, not settled: 1.06 eV with the Fermi level in mid-gap (0.38 eV at the valence-band top and −2.10 eV at the conduction-band bottom), under the conditions of growth that favour the defect most, with chemical potentials, counted from the elements at 0 K, of −1.72 eV for Co and −2.34 eV for Bi, in equilibrium with O₂ gas at 1000 K and 1 bar, solid B₂O₃ from the Materials Project and solid Co₃O₄ from the Materials Project. Where the energy is below zero, the defect would form until it had moved the Fermi level.", "At a charge of 0 the defect can capture an electron from the conduction-band bottom, which frees 3.67 eV. Its luminescence isn't settled, since its levels aren't, so these numbers are only for information. The atoms then move, by 4.2 amu^½ Å in mass-weighted distance, and give 1.24 eV to phonons, so the emission peaks at 2.43 eV. Of that relaxation, 0.26 eV is the correction for the cell's size, mostly for the ions' polarisation beyond it. The motion and its forces are only those within the cell. By the forces that set off that motion, the phonons' mean energy is 89 meV, and so the Huang–Rhys factor is 14. That makes the band 0.78 eV wide at half its height in the cold, and 0.81 eV at 300 K. The two states' parabolas cross 1.2 eV up, which is the classical barrier to capture without light. Any error in HSE06's gap passes into these energies.", "At a charge of +4, +3, +2 and −2 at least one starting structure didn't settle, or rearranged the whole cell, and is left out. Where Co has a partly filled d or f shell, its levels are less sure, since r²SCAN misplaces such a shell.", "The remaining notes are on the crystal's structure and ground state.", "Without spin–orbit coupling, a wide gap in r²SCAN of an oxide of Bi is typically within about 10% of the measured edge of absorption."]}, "run_times": {"this_property": ["Our DFT code, r²SCAN single point (40 atoms, 30 k-points): 19 s on 4 vCPUs (AMD EPYC).", "Our DFT code, HSE06 single point with band energies (40 atoms, 18 k-points, bands at 5 k-points): 3.0 min on 16 vCPUs (AMD EPYC).", "Our DFT code, r²SCAN single point with band energies (40 atoms, 50 k-points, bands at 4 k-points): 15 s on 16 vCPUs (AMD EPYC).", "Our DFT code, r²SCAN DFPT Γ-point phonons, permittivity and Born charges with their ground state (40 atoms, 30 k-points, further k-points of its own for the field's response): 2.3 min on 16 vCPUs (AMD EPYC).", "pydefect, finite-size charge corrections, 41 runs: 2 to 4 s each on 4 vCPUs, summing to 2.1 min.", "Its runs, timed or not, include those on the perfect crystal, and any on an element, but not those behind its hull of competing phases."]}}